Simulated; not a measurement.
{"reaction": "WF2Cl4 → WFCl4 + F", "what": "Loss of F from tetrachlorodifluorotungsten as a radical, in the gas", "about": "Each species is calculated as one uncharged molecule in vacuum, in its lowest form found, whatever its form in a real solid, liquid or vapour. Molecules are chosen to fill series, and some have never been made.", "series": ["Loss of X from WCl4X2 as a radical, in the gas", "Loss of F from WFₙCl₆₋ₙ as a radical, in the gas"], "method": {"program": "The DFT code, in Gaussian basis sets, with all electrons and scalar relativity (X2C).", "structures": "Shapes, conformers and spins were searched with the learned potential OrbMol-v2. The lowest few of each spin were then relaxed in PBE0-D3(BJ), which also gave the harmonic vibrations. That used x2c-TZVPPall on C and H, and the energies' basis on other atoms.", "energies": "Single points on those structures, each with a search for lower electronic states, in x2c-TZVPPall (quadruple zeta from K on) with added diffuse functions, and with no counterpoise correction. Open shells are unrestricted, and so is a singlet where that lowers it. Each species has the spin that is lowest in ωB97M-V, which is the main method. ωB97M(2) is a double hybrid. Its second-order term can fail badly for a partly filled d shell, above all in the first row.", "CCSD(T)": "On restricted Hartree–Fock orbitals, in x2c-TZVPPall, plus MP2's change on going to x2c-QZVPPall with added diffuse functions. Hf to Hg instead have cc-pwCVTZ-PP and cc-pwCVQZ-PP, with core potentials. The valence is correlated, with any shells just under it, and the rest is frozen. It isn't extrapolated to a complete basis.", "thermal_terms": "An ideal gas at 1 bar, of rigid rotors with PBE0-D3(BJ)'s unscaled harmonic vibrations. The entropy of modes under about 100 cm⁻¹ is damped by Grimme's formula. Only one conformer counts, so entropies and free energies of floppy molecules are rough. All the methods share these terms, and the spin–orbit shift.", "charges_and_bond_orders": "Intrinsic charges and spin populations come from the DFT code's own form of intrinsic atomic orbitals, and bond orders are Wiberg–Mayer indices in similar orbitals.", "spin_orbit_coupling": "Its shift is that of self-consistent two-component PBE0, in a triple-zeta basis with spin–orbit core potentials on heavy atoms. A light degenerate radical has its first-order lowering instead, and a free F, Cl or Br atom has its hydride's shift plus that lowering (an atom's from the DFT code's built-in PBE atom)."}, "check_against_measurements": "On 30 measured transition metals' bond enthalpies (nearly all to F, Cl or methyl, and none of them to Zr or Hf), ωB97M-V is off by a mean of 18 kJ/mol (4.8%), and passes the marks that were set beforehand. Its changes between like molecules are 23% off, and 47 of the 49 clear ones have the right sign. The other methods' mean errors are PBE0-D3(BJ) 3.7%, r²SCAN-D4 6.2%, ωB97M(2) 5.3%, CCSD(T) 3.8% on 25. CCSD(T)'s leaves out 1 case with a free Cu atom or opposed spins, withheld by a rule made after this check showed that such values can be far off.", "check_of_the_search": "Of 139 random reactions that were searched again, with 2.5 times the effort and other random starts, 0 of 263 species and 2 of 32 saddles came out over 4 kJ/mol lower. The largest fall in a barrier was 41 kJ/mol (13%). The reaction enthalpies moved by a mean of 0.1 kJ/mol (0.04%). That leaves out 1 whose repeat hadn't ended.", "products_less_reactants": {"enthalpy_at_298_K_kJ_per_mol": {"ωB97M-V": 362.5, "PBE0-D3(BJ)": 373.4, "r²SCAN-D4": 415.5, "ωB97M(2)": 378.1, "CCSD(T)": 376.0}, "agreement": "The 5 values agree on its sign. They span 53 kJ/mol, or 15% of ωB97M-V's.", "its_parts_kJ_per_mol": {"ωB97M-V electronic energy": 372.6, "spin–orbit shift": -7.0, "PBE0-D3(BJ) zero-point energy": -6.7, "heating to 298 K": 3.6}, "PBE0-D3(BJ)_entropy_at_298_K_J_per_mol_K": 159, "ωB97M-V_Gibbs_energy_at_1_bar_kJ_per_mol": {"298 K": 315, "500 K": 283, "700 K": 251}, "D3(BJ)_dispersion's_part_of_PBE0's_value_kJ_per_mol": 3.9}, "the_broken_bond_in_PBE0-D3(BJ)": {"ligand": "F", "distances_Å": {"W–F": 1.84}, "bond_order": 0.82, "relaxed_force_constant_N_per_m": 468, "ligand's_intrinsic_charge_e": -0.4, "ligand's_Bader_charge_e": -0.6, "electronic_energy_to_part_the_unrelaxed_fragments_kJ_per_mol": 506, "their_relaxation_afterwards_kJ_per_mol": {"the rest": -122, "the ligand": 0}}, "ceilings_on_the_rate": {"method": "A rough ceiling, as no path was searched: the equilibrium constant, times the rate at which the two products would rejoin if every collision of hard spheres 5 Å across did so, and at most kT/h. A barrier to rejoining, a change of spin or the need to line up makes the real rate lower, perhaps by powers of ten. It's the forward rate alone, in the high-pressure limit, so a small molecule at a reactor's pressure can be far slower, and a surface far faster. The rates aren't checked against measurements, and an error of 10 kJ/mol changes one 8-fold at 300 °C. The methods share their entropies, whose error can be tenfold too, and isn't in the spread.", "200 °C": {"log10_of_the_rate_per_s": {"ωB97M-V": -21.8, "PBE0-D3(BJ)": -23.0, "r²SCAN-D4": -27.6, "ωB97M(2)": -23.5, "CCSD(T)": -23.3}, "spread_across_methods_in_powers_of_ten": 5.9, "in_ωB97M-V": {"set_by": "the products' parting", "ΔH_kJ_per_mol": 363, "log10_of_the_prefactor_of_exp(−ΔH/RT)_per_s": 18.3}}, "300 °C": {"log10_of_the_rate_per_s": {"ωB97M-V": -14.8, "PBE0-D3(BJ)": -15.8, "r²SCAN-D4": -19.6, "ωB97M(2)": -16.2, "CCSD(T)": -16.0}, "spread_across_methods_in_powers_of_ten": 4.8, "in_ωB97M-V": {"set_by": "the products' parting", "ΔH_kJ_per_mol": 363, "log10_of_the_prefactor_of_exp(−ΔH/RT)_per_s": 18.2}}, "400 °C": {"log10_of_the_rate_per_s": {"ωB97M-V": -9.9, "PBE0-D3(BJ)": -10.8, "r²SCAN-D4": -14.1, "ωB97M(2)": -11.1, "CCSD(T)": -11.0}, "spread_across_methods_in_powers_of_ten": 4.1, "in_ωB97M-V": {"set_by": "the products' parting", "ΔH_kJ_per_mol": 363, "log10_of_the_prefactor_of_exp(−ΔH/RT)_per_s": 18.2}}}, "species": [{"species": "WF2Cl4", "name": "tetrachlorodifluorotungsten", "formula": "Cl4F2W", "spin": "singlet", "starts_relaxed": {"by the learned potential": 16, "by DFT, until clearly higher": 4}, "in_PBE0-D3(BJ)": {"bonds_to_the_centre": [{"ligand": "F", "count": 2, "distances_Å": {"W–F": 1.839}, "bond_order": 0.82, "relaxed_force_constant_N_per_m": 468, "ligand's_intrinsic_charge_e": -0.4}, {"ligand": "Cl", "count": 4, "distances_Å": {"W–Cl": 2.277}, "bond_order": 0.94, "relaxed_force_constant_N_per_m": 243, "ligand's_intrinsic_charge_e": -0.23}], "angles_degrees": {"Cl–W–Cl": [90, 180], "Cl–W–F": [90], "F–W–F": [180]}, "centre's_charge_e": {"intrinsic": 1.72, "Bader": 2.94}, "dipole_moment_D": 0.01, "highest_filled_level_eV": -9.24, "orbital_gap_eV": 3.86, "zero_point_energy_kJ_per_mol": 26.8, "entropy_at_298_K_J_per_mol_K": 403, "strongest_harmonic_infrared_bands_[cm⁻¹,km/mol]": [[166, 3], [213, 88], [386, 375], [687, 205]], "atoms_Å": "W 0.000 0.000 0.000; F -0.529 -0.126 1.757; F 0.527 0.126 -1.758; Cl 0.379 -2.245 -0.047; Cl 2.147 0.350 0.672; Cl -2.148 -0.350 -0.668; Cl -0.381 2.244 0.050"}}, {"species": "WFCl4", "name": "tetrachlorofluorotungsten", "formula": "Cl4FW", "spin": "doublet", "⟨S²⟩_in_ωB97M-V": 0.754, "starts_relaxed": {"by the learned potential": 16, "by DFT, until clearly higher": 7}, "in_PBE0-D3(BJ)": {"bonds_to_the_centre": [{"ligand": "F", "count": 1, "distances_Å": {"W–F": 1.815}, "bond_order": 0.86, "relaxed_force_constant_N_per_m": 487, "ligand's_intrinsic_charge_e": -0.38}, {"ligand": "Cl", "count": 2, "distances_Å": {"W–Cl": 2.299}, "bond_order": 0.87, "relaxed_force_constant_N_per_m": 236, "ligand's_intrinsic_charge_e": -0.33}, {"ligand": "Cl", "count": 2, "distances_Å": {"W–Cl": 2.225}, "bond_order": 1.08, "relaxed_force_constant_N_per_m": 294, "ligand's_intrinsic_charge_e": -0.21}], "angles_degrees": {"Cl–W–Cl": [91, 111, 176], "Cl–W–F": [88, 124]}, "centre's_charge_e": {"intrinsic": 1.47, "Bader": 2.47}, "centre's_intrinsic_spin_population": 0.82, "dipole_moment_D": 0.51, "highest_filled_level_eV": -7.11, "orbital_gap_eV": 2.67, "zero_point_energy_kJ_per_mol": 20.1, "entropy_at_298_K_J_per_mol_K": 403, "strongest_harmonic_infrared_bands_[cm⁻¹,km/mol]": [[145, 13], [273, 18], [375, 162], [420, 111], [716, 107]], "atoms_Å": "W 0.000 0.000 0.000; F -1.016 -0.423 -1.443; Cl -0.987 -1.762 1.099; Cl 2.029 -0.826 0.394; Cl 0.884 1.721 -1.242; Cl -0.618 1.411 1.606"}}, {"species": "F", "name": "fluorine atom", "formula": "F", "smiles": "[F]", "spin": "doublet", "⟨S²⟩_in_ωB97M-V": 0.752}], "run_times": ["search over shapes, conformers and spins, with the learned potential OrbMol-v2, 2 runs (6 to 7 atoms): 18 to 25 s each on 4 vCPUs (AMD EPYC, Intel Xeon).", "PBE0-D3(BJ) relaxations and vibrations, in the DFT code (7 atoms): 637 s on 8 vCPUs (AMD EPYC).", "single points in four functionals, with PBE0's charges and bond orders, in the DFT code (7 atoms): 86 s on 8 vCPUs (AMD EPYC).", "PBE0-D3(BJ) relaxations and vibrations, in the DFT code, 2 runs (1 to 6 atoms): 4 to 2,304 s each on 4 vCPUs (AMD EPYC).", "single points in four functionals, with PBE0's charges and bond orders, in the DFT code, 2 runs (1 to 6 atoms): 3 to 161 s each on 4 vCPUs (AMD EPYC).", "PBE0 single points without and with spin–orbit coupling, in the DFT code, 3 runs (2 to 7 atoms): 3 to 62 s each on 4 vCPUs (AMD EPYC).", "CCSD(T) in a triple-zeta basis, and MP2 in a quadruple-zeta one, in the DFT code, 2 runs (6 to 7 atoms): 120 to 526 s each on 16 vCPUs (AMD EPYC).", "CCSD(T) in a triple-zeta basis, and MP2 in a quadruple-zeta one, in the DFT code (1 atoms): 4 s on 4 vCPUs (AMD EPYC).", "PBE0-D3(BJ) single points of the two unrelaxed fragments, in the DFT code (6 atoms): 53 s on 4 vCPUs (AMD EPYC)."]}